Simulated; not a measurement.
{"formula": "YNiGe3", "space_group": "Cmmm", "property": "Seebeck coefficient against doping and temperature", "of": {"carriers": "holes"}, "method": {"name": "Boltzmann equation at a constant relaxation time, on r²SCAN's bands with spin–orbit coupling", "program": "The DFT code and BoltzTraP2 26.3.1", "known_error": "In our tests on six undoped semimetals at 300 K, it had the wrong sign in four, and missed the measured coefficients by 9 to 177 μV/K. In later tests with the DFT code on ScAs and WSi₂, whose bands overlap by over 1 eV, it had the right signs, and missed their small coefficients by up to 7 μV/K. Our only test on a doped crystal whose bands overlap by over 0.1 eV in r²SCAN was Cu₃SbSe₄, which is really a semiconductor, and there it missed measured coefficients by up to 340 μV/K."}, "notes": ["Each mass is that of one parabolic band with as many holes and the same conductivity or Seebeck coefficient. Those are of the holes alone, and count the undoped crystal's own among them. The Seebeck mass is null where no such band was found.", "The values without an axis are for grains of all orientations side by side.", "While one sign of carrier conducts, the coefficient depends on how the relaxation time changes with energy, and not on its length. The second set of values has scattering in proportion to the density of states, which in doped crystals missed measurements by more, nearly always falling short, and sometimes had the wrong sign. Among undoped semimetals it had the measured sign in CoSi, NbP, NbAs, TaAs and ScAs, but on r²SCAN's bands not in Fe₂VAl.", "Doping only moves the Fermi level in the static crystal's bands, which is crude at 10²¹ per cm³. Phonon drag and polarons are left out, and whether the crystal can be so doped or so heated isn't calculated."], "caution": "Some of these results are doubtful; see the notes after them.", "structure": {"cell": {"a": 4.073, "b": 21.48, "c": 4.082}, "sites": [["Y", "4i", 0, 0.1685, 0], ["Ni", "4j", 0, 0.39, 0.5], ["Ge", "4i", 0, 0.4428, 0], ["Ge", "4j", 0, 0.0574, 0.5], ["Ge", "4j", 0, 0.2837, 0.5]], "relaxed_in": "r²SCAN", "starting_structure": "a calculated one from the Materials Project"}, "values": {"seebeck_coefficient_microvolt_per_K": null}, "ground_state": {"method": "r²SCAN", "program": "dft", "energy_above_hull_meV_per_atom": 0, "magnetic_order": "none"}, "notes_on_the_results": {"notes": ["The interpolation misses further points by about 15 meV and puts a band edge 48 meV beyond every calculated level, which is more than our check allows. So the figures are only a guide, and aren't counted as this crystal's values.", "The undoped crystal's own electrons and holes change the coefficient by 10 μV/K or more up to 10²¹ per cm³ at 300 K, up to 10²¹ at 600 K and up to 10²¹ at 900 K, and the second set's often at heavier doping and lower temperature too. Those values hang on the overlap, and on giving electrons and holes the same relaxation time.", "The bands have an overlap of 2.18 eV, against an overlap of 2.15 eV without spin–orbit coupling. A narrow gap or an overlap can change much with the method, and these results with it.", "Within 0.3 eV of their top, the valence bands have maxima at a point near k = (0.1, 1, 0.22) (4 valleys) and at a point near k = (0.23, 0, 0.05) (4 valleys, 0.06 eV lower). Here k is in the reciprocal axes of the conventional cell. Valleys with a barrier of under 15 meV between them count as one.", "BoltzTraP2 interpolated the bands from 817 k-points that symmetry leaves distinct, and misses further points in and around the overlap by about 15 meV.", "If the real crystal has a gap, even HSE06 may leave it too narrow or closed, since the structure was relaxed without one, which can move the bonds that set it.", "The undoped values hang on the overlap, and the coefficient above all on the assumption that electrons and holes have the same relaxation time. At 300 and 900 K the two sets disagree even in its sign, so the bands alone don't settle it.", "The highest power factor is sought among the dopings of 10¹⁷ to 10²¹ per cm³ that give the coefficient the carriers' own sign, and leave the Fermi level within 0.5 eV of the overlap. At 300, 600 and 900 K it is still rising at one of those limits. At 300, 600 and 900 K its coefficient is under 100 μV/K in size, so the carriers' own conduction of heat would leave a poor thermoelectric."]}, "run_times": {"this_property": ["r²SCAN+SOC single point with band energies, 6 runs (10 atoms, 280 k-points): from 27 s (bands at 50 k-points) to 51 s (bands at 250 k-points) on 16 vCPUs (AMD EPYC), summing to 4.0 min.", "BoltzTraP2, band interpolation and Boltzmann transport (10 atoms, 16 bands, 817 irreducible k-points): 42 s on 4 vCPUs (Intel Xeon).", "BoltzTraP2, band interpolation and search for valleys (10 atoms, 16 bands, 817 irreducible k-points): 31 s on 4 vCPUs (Intel Xeon).", "Together these used 68 vCPU-minutes."]}}